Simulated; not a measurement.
{"formula": "SrLaGa3O7", "space_group": "Cmm2", "property": "Seebeck coefficient against doping and temperature", "of": {"carriers": "electrons"}, "method": {"name": "Boltzmann equation at a constant relaxation time, on HSE06's bands with spin–orbit coupling, as our own script fitted them to its levels and r²SCAN's", "program": "The DFT code and BoltzTraP2 26.3.1", "known_error": "In our only tests with gaps over 1 eV in r²SCAN, on three oxides and TiCoSb, whose gaps reach 2.2 eV, it fell short of all 14 measured coefficients, typically by a third. Our checks add no k-points between the lines that a note describes, so a value can occasionally be off by several times what they show, above all where many bands cross near an edge, as in a supercell."}, "notes": ["Each mass is that of one parabolic band with as many electrons and the same conductivity or Seebeck coefficient.", "The values without an axis are for grains of all orientations side by side.", "While one sign of carrier conducts, the coefficient depends on how the relaxation time changes with energy, and not on its length. The second set of values has scattering in proportion to the density of states, which in doped crystals missed measurements by more, nearly always falling short, and sometimes had the wrong sign.", "The highest power factor is sought among the dopings of 10¹⁷ to 10²¹ per cm³ that give the coefficient the carriers' own sign, and leave the Fermi level within 0.5 eV of the gap.", "Doping only moves the Fermi level in the static crystal's bands, which is crude at 10²¹ per cm³. Phonon drag and polarons are left out, and whether the crystal can be so doped or so heated isn't calculated.", "The remaining notes are on the crystal's structure and ground state.", "The gap in r²SCAN is typically 20 to 30% too narrow, by our tests."], "caution": "Some of these results are doubtful; see the notes after them.", "structure": {"cell": {"a": 11.395, "b": 11.372, "c": 5.336}, "sites": [["Sr", "4e", 0, 0.1616, 0], ["La", "4d", 0.3364, 0, 0.0173], ["Ga", "4c", 0.25, 0.25, 0.51], ["Ga", "4d", 0.144, 0, 0.4751], ["Ga", "4e", 0, 0.3565, 0.5426], ["O", "2a", 0, 0, 0.3273], ["O", "2b", 0, 0.5, 0.7067], ["O", "4d", 0.1485, 0, 0.8119], ["O", "4e", 0, 0.3683, 0.205], ["O", "8f", 0.1264, 0.2918, 0.7114], ["O", "8f", 0.2158, 0.1241, 0.305]], "relaxed_in": "r²SCAN", "starting_structure": "a calculated one from the Alexandria database"}, "values": {"net_doping_per_cm3": [1e+18, 1e+19, 1e+20, 1e+21], "seebeck_coefficient_microvolt_per_K": {"300 K": [-373, -186, -56, null], "600 K": [-464, -270, -105, null], "900 K": [-518, -322, -144, null]}, "seebeck_coefficient_with_scattering_by_density_of_states_microvolt_per_K": {"300 K": [-327, -144, -34, null], "600 K": [-415, -223, -69, null], "900 K": [-467, -272, -100, null]}, "seebeck_coefficient_by_axis_microvolt_per_K": {"a": {"300 K": [-373, -186, -56, null], "600 K": [-464, -270, -104, null], "900 K": [-518, -322, -143, null]}, "b": {"300 K": [-373, -186, -56, null], "600 K": [-465, -270, -105, null], "900 K": [-519, -323, -144, null]}, "c": {"300 K": [-372, -185, -56, null], "600 K": [-464, -270, -105, null], "900 K": [-518, -322, -144, null]}}, "conductivity_over_relaxation_time_1e18_per_ohm_m_s": {"300 K": [0.07, 0.69, 6.5, null], "600 K": [0.067, 0.67, 6.3, null], "900 K": [0.065, 0.65, 6.2, null]}, "conductivity_over_relaxation_time_by_axis_1e18_per_ohm_m_s": {"a": {"300 K": [0.07, 0.7, 6.5, null], "600 K": [0.068, 0.67, 6.4, null], "900 K": [0.065, 0.65, 6.2, null]}, "b": {"300 K": [0.071, 0.7, 6.6, null], "600 K": [0.069, 0.68, 6.5, null], "900 K": [0.066, 0.66, 6.3, null]}, "c": {"300 K": [0.069, 0.68, 6.2, null], "600 K": [0.066, 0.65, 6.2, null], "900 K": [0.063, 0.63, 6.0, null]}}, "fermi_level_above_the_conduction_band_bottom_eV": {"300 K": [-0.04, 0.03, 0.19, null], "600 K": [-0.15, -0.02, 0.18, null], "900 K": [-0.27, -0.09, 0.15, null]}, "conductivity_mass_in_electron_masses": {"300 K": [0.4, 0.41, 0.44, null], "600 K": [0.42, 0.42, 0.44, null], "900 K": [0.43, 0.44, 0.46, null]}, "seebeck_mass_in_electron_masses": {"300 K": [0.39, 0.39, 0.41, null], "600 K": [0.4, 0.4, 0.41, null], "900 K": [0.4, 0.41, 0.41, null]}, "highest_power_factor_over_relaxation_time_1e10_W_per_m_K2_s": {"300 K": 2.6, "600 K": 7.2, "900 K": 13}, "doping_at_that_power_factor_per_cm3": {"300 K": 2e+19, "600 K": 6e+19, "900 K": 1e+20}, "seebeck_coefficient_at_that_power_factor_microvolt_per_K": {"300 K": -132, "600 K": -133, "900 K": -136}, "gap_of_these_bands_eV": 5.04}, "ground_state": {"method": "r²SCAN", "program": "dft", "energy_above_hull_meV_per_atom": 0, "magnetic_order": "none"}, "notes_on_the_results": {"notes": ["The bands are r²SCAN's, corrected by a fit to HSE06's own levels at 36 k-points. Near the edges the fit misses a point that is left out of it by about 5 meV, on average.", "The bands have a gap of 5.04 eV, against a gap of 3.98 eV in r²SCAN with spin–orbit coupling. HSE06 places f bands only roughly, so these results would be unreliable if the narrow f bands of La lay near a band edge, which this calculation doesn't tell.", "Within 0.3 eV of their bottom, the conduction bands have minima at Γ (one valley).", "The sums count the calculated bands' states within 1.2 eV of the band edges, with BoltzTraP2's limit on the Fermi function's argument (fd._FD_XMAX) set to 60. For the second set, our script finds the mean squared velocity at each energy in bins of 0.005 meV, on up to eight randomly shifted k-meshes.", "BoltzTraP2 interpolated the bands from 401 k-points that symmetry leaves distinct, and misses further points near the edges by about 1 meV. The crystal's lattice planes lie up to 8.0 Å apart, so each k-point near a band edge was put on a line of 16 across the zone, at right angles to those planes. As a check, the sums were repeated with lines of half as many, with other random shifts. That changes the given tables of Seebeck coefficients and conductivities by 1% or less, with a coefficient's size taken as at least 86 μV/K and at most 500.", "A null Seebeck coefficient at one doping is where the Fermi level would lie over 0.5 eV beyond the gap, which wasn't calculated."]}, "run_times": {"this_property": ["r²SCAN+SOC single point with band energies, 5 runs (24 atoms, 24 k-points): from 15 s (bands at 7 k-points) to 49 s (bands at 59 k-points) on 16 vCPUs, summing to 2.9 min.", "Gaussian-process model of a hybrid's correction to the bands, 3 runs: 1 to 2 s each on 4 vCPUs (Intel Xeon), summing to 5 s.", "HSE06+SOC single point with band energies, 4 runs (24 atoms, 12 k-points, light settings): from 70 s (bands at 6 k-points) to 4.4 min (bands at 9 k-points) on 32 vCPUs, summing to 8.6 min.", "r²SCAN+SOC single point with band energies, 5 runs (24 atoms, 24 k-points): from 2.7 min to 3.8 min (both of those: bands at 62 k-points) on 16 vCPUs (Intel Xeon), summing to 16 min.", "BoltzTraP2, band interpolation and Boltzmann transport, 2 runs (24 atoms, 40 bands): 48 s (263 irreducible k-points) and 53 s (401 irreducible k-points) on 4 vCPUs (AMD EPYC).", "BoltzTraP2, band interpolation and search for valleys (24 atoms, 40 bands, 98 irreducible k-points): 3 s on 4 vCPUs (AMD EPYC).", "Together these used 9.7 vCPU-hours."]}}